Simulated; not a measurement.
{"material": "amorphous Al₀.₈Lu₀.₂O₁.₅ on GaN", "family": "amorphous insulators on GaN and silicon carbide", "design": {"channel": "GaN", "host": "Al", "guest": "Lu", "share": 0.2, "nitrogen": 0}, "what": "one periodic stack of amorphous Al₀.₈Lu₀.₂O₁.₅ and GaN(0001), with two interfaces", "formula": "Al40Ga120Lu10H18N120O84", "method": "Quenched from the melt with the learned potential PET-MAD, and partly relaxed in r²SCAN with the channel's inner planes held. The barriers use this stack's line-up, HSE06 edges for the channel, and dielectric-dependent PBE0 edges for the vibrating glass. The channel is two mirrored halves, whose backs are capped with hydrogen and face each other across a gap.", "check_against_measurements": {"summary": "Barriers for holes were compared with 18 photoemission values from three groups, mostly of simple oxides on GaN. A change of insulator within one group's values was 0.63 eV off, against 1.03 eV for predicting no change, but among the metal oxides alone it was hardly better than predicting no change. Barriers for electrons failed the same check (1.6 eV off, no better than no change), and oxynitrides, the interface's own dipole and the other properties are unchecked.", "properties": {"barrier for holes": {"bar": "missed, with an error in a change of 0.63 eV, where 0.5 was allowed and predicting no change gives 1.03", "least_change_taken_as_resolved": "0.65 eV"}}, "failed": {"barrier for electrons": "an error in a change of 1.63 eV, against a bar of 0.50 and 1.60 for predicting no change"}}, "known_limit": "Against 12 measured cases on GaN and SiC, ten of this method's conduction edges were within about 0.8 eV, as often high as low. MgO's was about 3 eV too low, and that of an oxide of Al and Ti 1.5 eV too high. So a change in the barrier for electrons between insulators was no better than predicting none.", "caveats": ["By our own rule, a cell is partly crystallised if its cations' strongest Bragg peak is over half a perfect crystal's. Glassy ones have 0.15 to 0.4 of it, and some lie between.", "The hybrid's gaps of these glasses can miss those of real films by about 2 eV either way. Silica's is 9.9 eV against a measured 8.9 (Afanas'ev and Stesmans, 2000), and MgO's barriers on GaN are 2.3 eV for holes and 0.1 for electrons, against a measured 1.2 and 2.8 (Supardan and colleagues, 2019)."], "against_photoemission": "This very pair wasn't compared. In the check's Al₂O₃ on GaN, the insulator's conduction edge over the channel's valence edge is 0.13 eV above the median of 3 series of measurements (whose values span 0.8 eV), and the barrier for holes is within 0.1 eV of the median of 2 series of measurements (whose values span 0.8 eV). This design may miss by another amount.", "quench_ps": 13.8, "partly_crystallised": false, "strongest_bragg_peak_of_the_cations": 0.423, "barriers_ev": {"electrons": 2.495, "holes": 1.247}, "r2scan_gap_at_one_k_point_ev": 2.024, "largest_force_left_ev_angstrom": 0.067, "structure_from_learned_potential": {"lattice_angstrom": [[9.567, 5.524, 0.0], [-9.567, 5.524, 0.0], [0.0, 0.0, 46.503]], "sites_fractional": [["Ga", 0.999, 0.5012, 0.6013], ["Ga", 0.171, 0.8426, 0.602], ["Ga", 0.009, 0.01, 0.604], ["Ga", 0.1704, 0.3344, 0.6027], ["Ga", 0.3307, 0.6723, 0.6016], ["Ga", 0.3429, 0.1757, 0.6017], ["Ga", 0.5055, 0.5112, 0.6049], ["Ga", 0.6673, 0.8403, 0.6039], ["Ga", 0.5031, 0.0103, 0.6033], ["Ga", 0.6765, 0.35, 0.6046], ["Ga", 0.8462, 0.6806, 0.6037], ["Ga", 0.8331, 0.1697, 0.6025], ["N", 0.1653, 0.6716, 0.5892], ["N", 0.3383, 0.0066, 0.5888], ["N", 0.1741, 0.1722, 0.5884], ["N", 0.3357, 0.5059, 0.5901], ["N", 0.501, 0.8404, 0.5895], ["N", 0.5077, 0.3464, 0.59], ["N", 0.6743, 0.6764, 0.5911], ["N", 0.8369, 0.0031, 0.5904], ["N", 0.6698, 0.1779, 0.5899], ["N", 0.8394, 0.5121, 0.5883], ["N", 0.0075, 0.845, 0.5886], ["N", 0.0027, 0.3348, 0.5893], ["Ga", 0.1662, 0.6672, 0.5471], ["Ga", 0.3341, 0.0008, 0.5471], ["Ga", 0.1672, 0.1668, 0.5471], ["Ga", 0.3339, 0.5002, 0.5477], ["Ga", 0.5006, 0.8347, 0.5474], ["Ga", 0.5017, 0.3357, 0.5479], ["Ga", 0.6679, 0.6678, 0.5482], ["Ga", 0.8341, 0.9999, 0.5479], ["Ga", 0.667, 0.1687, 0.5478], ["Ga", 0.8335, 0.5014, 0.5472], ["Ga", 0.0006, 0.8347, 0.5472], ["Ga", 0.0004, 0.3331, 0.5473], ["N", 0.0, 0.5, 0.5337], ["N", 0.1667, 0.8333, 0.5337], ["N", 0.0, 0.0, 0.5337], ["N", 0.1667, 0.3333, 0.5337], ["N", 0.3333, 0.6667, 0.5337], ["N", 0.3333, 0.1667, 0.5337], ["N", 0.5, 0.5, 0.5337], ["N", 0.6667, 0.8333, 0.5337], ["N", 0.5, 0.0, 0.5337], ["N", 0.6667, 0.3333, 0.5337], ["N", 0.8333, 0.6667, 0.5337], ["N", 0.8333, 0.1667, 0.5337], ["Ga", 0.0, 0.5, 0.4916], ["Ga", 0.1667, 0.8333, 0.4916], ["Ga", 0.0, 0.0, 0.4916], ["Ga", 0.1667, 0.3333, 0.4916], ["Ga", 0.3333, 0.6667, 0.4916], ["Ga", 0.3333, 0.1667, 0.4916], ["Ga", 0.5, 0.5, 0.4916], ["Ga", 0.6667, 0.8333, 0.4916], ["Ga", 0.5, 0.0, 0.4916], ["Ga", 0.6667, 0.3333, 0.4916], ["Ga", 0.8333, 0.6667, 0.4916], ["Ga", 0.8333, 0.1667, 0.4916], ["N", 0.1667, 0.6667, 0.4779], ["N", 0.3333, 1.0, 0.4779], ["N", 0.1667, 0.1667, 0.4779], ["N", 0.3333, 0.5, 0.4779], ["N", 0.5, 0.8333, 0.4779], ["N", 0.5, 0.3333, 0.4779], ["N", 0.6667, 0.6667, 0.4779], ["N", 0.8333, 1.0, 0.4779], ["N", 0.6667, 0.1667, 0.4779], ["N", 0.8333, 0.5, 0.4779], ["N", 0.0, 0.8333, 0.4779], ["N", 1.0, 0.3333, 0.4779], ["Ga", 0.1667, 0.6667, 0.4358], ["Ga", 0.3333, 1.0, 0.4358], ["Ga", 0.1667, 0.1667, 0.4358], ["Ga", 0.3333, 0.5, 0.4358], ["Ga", 0.5, 0.8333, 0.4358], ["Ga", 0.5, 0.3333, 0.4358], ["Ga", 0.6667, 0.6667, 0.4358], ["Ga", 0.8333, 1.0, 0.4358], ["Ga", 0.6667, 0.1667, 0.4358], ["Ga", 0.8333, 0.5, 0.4358], ["Ga", 0.0, 0.8333, 0.4358], ["Ga", 1.0, 0.3333, 0.4358], ["N", 0.0, 0.5, 0.422], ["N", 0.1667, 0.8333, 0.422], ["N", 0.0, 0.0, 0.422], ["N", 0.1667, 0.3333, 0.422], ["N", 0.3333, 0.6667, 0.422], ["N", 0.3333, 0.1667, 0.422], ["N", 0.5, 0.5, 0.422], ["N", 0.6667, 0.8333, 0.422], ["N", 0.5, 0.0, 0.422], ["N", 0.6667, 0.3333, 0.422], ["N", 0.8333, 0.6667, 0.422], ["N", 0.8333, 0.1667, 0.422], ["Ga", 0.0, 0.5, 0.38], ["Ga", 0.1667, 0.8333, 0.38], ["Ga", 0.0, 0.0, 0.38], ["Ga", 0.1667, 0.3333, 0.38], ["Ga", 0.3333, 0.6667, 0.38], ["Ga", 0.3333, 0.1667, 0.38], ["Ga", 0.5, 0.5, 0.38], ["Ga", 0.6667, 0.8333, 0.38], ["Ga", 0.5, 0.0, 0.38], ["Ga", 0.6667, 0.3333, 0.38], ["Ga", 0.8333, 0.6667, 0.38], ["Ga", 0.8333, 0.1667, 0.38], ["N", 0.1667, 0.6667, 0.3662], ["N", 0.3333, 1.0, 0.3662], ["N", 0.1667, 0.1667, 0.3662], ["N", 0.3333, 0.5, 0.3662], ["N", 0.5, 0.8333, 0.3662], ["N", 0.5, 0.3333, 0.3662], ["N", 0.6667, 0.6667, 0.3662], ["N", 0.8333, 1.0, 0.3662], ["N", 0.6667, 0.1667, 0.3662], ["N", 0.8333, 0.5, 0.3662], ["N", 0.0, 0.8333, 0.3662], ["N", 1.0, 0.3333, 0.3662], ["H", 0.3333, 1.0, 0.3443], ["H", 0.1667, 0.1667, 0.3443], ["H", 0.3333, 0.5, 0.3443], ["H", 0.5, 0.8333, 0.3443], ["H", 0.6667, 0.6667, 0.3443], ["H", 0.6667, 0.1667, 0.3443], ["H", 0.8333, 0.5, 0.3443], ["H", 0.0, 0.8333, 0.3443], ["H", 1.0, 0.3333, 0.3443], ["Ga", 0.0009, 0.4973, 0.0016], ["Ga", 0.1684, 0.8327, 0.001], ["Ga", 0.998, 0.9951, 0.9998], ["Ga", 0.1678, 0.334, 0.0015], ["Ga", 0.3413, 0.6658, 0.0017], ["Ga", 0.3352, 0.1612, 0.9999], ["Ga", 0.4998, 0.4937, 0.0016], ["Ga", 0.6694, 0.8369, 0.0009], ["Ga", 0.4908, 0.9924, 0.9983], ["Ga", 0.6668, 0.3323, 0.0007], ["Ga", 0.8351, 0.6619, 0.9992], ["Ga", 0.8392, 0.1686, 0.0001], ["N", 0.1706, 0.6641, 0.0129], ["N", 0.3323, 0.9964, 0.0151], ["N", 0.1659, 0.1635, 0.0121], ["N", 0.3353, 0.4968, 0.0153], ["N", 0.5037, 0.8342, 0.0149], ["N", 0.5014, 0.3299, 0.0152], ["N", 0.6685, 0.6661, 0.0117], ["N", 0.8362, 0.0011, 0.0142], ["N", 0.6655, 0.1619, 0.011], ["N", 0.8341, 0.4982, 0.0144], ["N", 0.9974, 0.8296, 0.014], ["N", 0.0015, 0.3323, 0.0152], ["Ga", 0.1675, 0.6667, 0.0557], ["Ga", 0.3337, 0.9997, 0.0562], ["Ga", 0.1668, 0.166, 0.0553], ["Ga", 0.3337, 0.4996, 0.0567], ["Ga", 0.5007, 0.8341, 0.0562], ["Ga", 0.5001, 0.3325, 0.0564], ["Ga", 0.6673, 0.6668, 0.0553], ["Ga", 0.8341, 0.0004, 0.0561], ["Ga", 0.6659, 0.1654, 0.0549], ["Ga", 0.8332, 0.5, 0.0562], ["Ga", 0.9995, 0.8329, 0.0558], ["Ga", 0.0001, 0.3331, 0.0566], ["N", 0.0, 0.5, 0.0696], ["N", 0.1667, 0.8333, 0.0696], ["N", 0.0, 0.0, 0.0696], ["N", 0.1667, 0.3333, 0.0696], ["N", 0.3333, 0.6667, 0.0696], ["N", 0.3333, 0.1667, 0.0696], ["N", 0.5, 0.5, 0.0696], ["N", 0.6667, 0.8333, 0.0696], ["N", 0.5, 0.0, 0.0696], ["N", 0.6667, 0.3333, 0.0696], ["N", 0.8333, 0.6667, 0.0696], ["N", 0.8333, 0.1667, 0.0696], ["Ga", 0.0, 0.5, 0.1117], ["Ga", 0.1667, 0.8333, 0.1117], ["Ga", 0.0, 0.0, 0.1117], ["Ga", 0.1667, 0.3333, 0.1117], ["Ga", 0.3333, 0.6667, 0.1117], ["Ga", 0.3333, 0.1667, 0.1117], ["Ga", 0.5, 0.5, 0.1117], ["Ga", 0.6667, 0.8333, 0.1117], ["Ga", 0.5, 0.0, 0.1117], ["Ga", 0.6667, 0.3333, 0.1117], ["Ga", 0.8333, 0.6667, 0.1117], ["Ga", 0.8333, 0.1667, 0.1117], ["N", 0.1667, 0.6667, 0.1255], ["N", 0.3333, 1.0, 0.1255], ["N", 0.1667, 0.1667, 0.1255], ["N", 0.3333, 0.5, 0.1255], ["N", 0.5, 0.8333, 0.1255], ["N", 0.5, 0.3333, 0.1255], ["N", 0.6667, 0.6667, 0.1255], ["N", 0.8333, 1.0, 0.1255], ["N", 0.6667, 0.1667, 0.1255], ["N", 0.8333, 0.5, 0.1255], ["N", 0.0, 0.8333, 0.1255], ["N", 1.0, 0.3333, 0.1255], ["Ga", 0.1667, 0.6667, 0.1675], ["Ga", 0.3333, 1.0, 0.1675], ["Ga", 0.1667, 0.1667, 0.1675], ["Ga", 0.3333, 0.5, 0.1675], ["Ga", 0.5, 0.8333, 0.1675], ["Ga", 0.5, 0.3333, 0.1675], ["Ga", 0.6667, 0.6667, 0.1675], ["Ga", 0.8333, 1.0, 0.1675], ["Ga", 0.6667, 0.1667, 0.1675], ["Ga", 0.8333, 0.5, 0.1675], ["Ga", 0.0, 0.8333, 0.1675], ["Ga", 1.0, 0.3333, 0.1675], ["N", 0.0, 0.5, 0.1813], ["N", 0.1667, 0.8333, 0.1813], ["N", 0.0, 0.0, 0.1813], ["N", 0.1667, 0.3333, 0.1813], ["N", 0.3333, 0.6667, 0.1813], ["N", 0.3333, 0.1667, 0.1813], ["N", 0.5, 0.5, 0.1813], ["N", 0.6667, 0.8333, 0.1813], ["N", 0.5, 0.0, 0.1813], ["N", 0.6667, 0.3333, 0.1813], ["N", 0.8333, 0.6667, 0.1813], ["N", 0.8333, 0.1667, 0.1813], ["Ga", 0.0, 0.5, 0.2234], ["Ga", 0.1667, 0.8333, 0.2234], ["Ga", 0.0, 0.0, 0.2234], ["Ga", 0.1667, 0.3333, 0.2234], ["Ga", 0.3333, 0.6667, 0.2234], ["Ga", 0.3333, 0.1667, 0.2234], ["Ga", 0.5, 0.5, 0.2234], ["Ga", 0.6667, 0.8333, 0.2234], ["Ga", 0.5, 0.0, 0.2234], ["Ga", 0.6667, 0.3333, 0.2234], ["Ga", 0.8333, 0.6667, 0.2234], ["Ga", 0.8333, 0.1667, 0.2234], ["N", 0.1667, 0.6667, 0.2372], ["N", 0.3333, 1.0, 0.2372], ["N", 0.1667, 0.1667, 0.2372], ["N", 0.3333, 0.5, 0.2372], ["N", 0.5, 0.8333, 0.2372], ["N", 0.5, 0.3333, 0.2372], ["N", 0.6667, 0.6667, 0.2372], ["N", 0.8333, 1.0, 0.2372], ["N", 0.6667, 0.1667, 0.2372], ["N", 0.8333, 0.5, 0.2372], ["N", 0.0, 0.8333, 0.2372], ["N", 1.0, 0.3333, 0.2372], ["H", 0.3333, 1.0, 0.2591], ["H", 0.1667, 0.1667, 0.2591], ["H", 0.3333, 0.5, 0.2591], ["H", 0.5, 0.8333, 0.2591], ["H", 0.6667, 0.6667, 0.2591], ["H", 0.6667, 0.1667, 0.2591], ["H", 0.8333, 0.5, 0.2591], ["H", 0.0, 0.8333, 0.2591], ["H", 1.0, 0.3333, 0.2591], ["Al", 0.2626, 0.4887, 0.7687], ["O", 0.9746, 0.4751, 0.6405], ["O", 0.0214, 0.5093, 0.8618], ["O", 0.4664, 0.4505, 0.9622], ["Al", 0.312, 0.0858, 0.772], ["Al", 0.4686, 0.141, 0.8934], ["Al", 0.1615, 0.2061, 0.8022], ["O", 0.2713, 0.396, 0.8018], ["O", 0.0568, 0.8499, 0.9119], ["Al", 0.5455, 0.5482, 0.7387], ["O", 0.2634, 0.1251, 0.8046], ["O", 0.4888, 0.2384, 0.7696], ["O", 0.6842, 0.02, 0.6945], ["O", 0.3638, 0.5005, 0.7373], ["O", 0.8367, 0.1254, 0.7431], ["Lu", 0.0334, 0.5215, 0.7201], ["O", 0.0692, 0.1541, 0.7111], ["Al", 0.9977, 0.9607, 0.8377], ["Al", 0.2174, 0.1918, 0.6595], ["Al", 0.2314, 0.7467, 0.7714], ["O", 0.3612, 0.4788, 0.9117], ["O", 0.3574, 0.8228, 0.8357], ["O", 0.228, 0.7021, 0.7349], ["O", 0.7818, 0.6165, 0.7952], ["O", 0.4329, 0.4159, 0.8613], ["O", 0.3027, 0.9955, 0.8937], ["O", 0.9627, 0.4566, 0.9626], ["O", 0.6794, 0.8859, 0.961], ["O", 0.7067, 0.4142, 0.6419], ["Al", 0.3449, 0.4961, 0.948], ["O", 0.8263, 0.223, 0.8691], ["O", 0.5246, 0.3915, 0.8168], ["O", 0.9112, 0.7144, 0.6421], ["O", 0.5849, 0.077, 0.8017], ["Lu", 0.9984, 0.1826, 0.8771], ["O", 0.0525, 0.6498, 0.681], ["O", 0.5113, 0.0286, 0.6437], ["O", 0.1909, 0.1745, 0.8902], ["O", 0.9515, 0.9644, 0.8749], ["O", 0.472, 0.2922, 0.9101], ["Al", 0.6335, 0.2024, 0.7752], ["O", 0.6652, 0.9277, 0.8596], ["O", 0.7014, 0.7031, 0.7272], ["O", 0.3012, 0.6449, 0.7874], ["O", 0.0667, 0.6409, 0.7909], ["Al", 0.0219, 0.2103, 0.7433], ["O", 0.4928, 0.1867, 0.6899], ["O", 0.6691, 0.3696, 0.9608], ["O", 0.7327, 0.4312, 0.8569], ["O", 0.5378, 0.6586, 0.8274], ["Al", 0.7485, 0.1687, 0.7164], ["O", 0.1756, 0.3829, 0.9623], ["O", 0.149, 0.2922, 0.6415], ["O", 0.6212, 0.177, 0.7374], ["Al", 0.9953, 0.8231, 0.9461], ["O", 0.3208, 0.6773, 0.6422], ["O", 0.2641, 0.5386, 0.8619], ["O", 0.8958, 0.1785, 0.9609], ["O", 0.8716, 0.3254, 0.7004], ["O", 0.4015, 0.6604, 0.9638], ["Al", 0.6561, 0.0127, 0.658], ["O", 0.3624, 0.1857, 0.6413], ["Lu", 0.1861, 0.6197, 0.8297], ["Lu", 0.5546, 0.3981, 0.6739], ["O", 0.7754, 0.5559, 0.6882], ["Al", 0.8468, 0.3963, 0.8745], ["Al", 0.1317, 0.0366, 0.7132], ["Al", 0.4261, 0.4754, 0.8246], ["O", 0.822, 0.044, 0.9089], ["Al", 0.3798, 0.044, 0.6672], ["O", 0.0602, 0.3502, 0.908], ["O", 0.6226, 0.8445, 0.6441], ["O", 0.9157, 0.6178, 0.7414], ["Al", 0.6223, 0.4385, 0.786], ["Lu", 0.4725, 0.6656, 0.8819], ["O", 0.3298, 0.3415, 0.6835], ["Al", 0.1354, 0.9848, 0.8865], ["Lu", 0.9908, 0.318, 0.6643], ["O", 0.0943, 0.3942, 0.7519], ["O", 0.8254, 0.8256, 0.8313], ["O", 0.9536, 0.9527, 0.9592], ["Lu", 0.3366, 0.0044, 0.8306], ["O", 0.0835, 0.1451, 0.7696], ["O", 0.7544, 0.3873, 0.7801], ["O", 0.554, 0.5487, 0.7758], ["Al", 0.4775, 0.6828, 0.6564], ["Al", 0.1366, 0.5159, 0.8894], ["O", 0.3462, 0.8676, 0.6862], ["O", 0.6715, 0.7065, 0.8892], ["Al", 0.8393, 0.0115, 0.9445], ["Al", 0.8785, 0.5513, 0.6592], ["Al", 0.8961, 0.574, 0.7784], ["O", 0.1341, 0.9337, 0.8483], ["O", 0.5095, 0.5498, 0.6444], ["Al", 0.2176, 0.7334, 0.6634], ["O", 0.6909, 0.8492, 0.7854], ["Al", 0.562, 0.3608, 0.8512], ["Al", 0.5108, 0.8273, 0.9467], ["O", 0.8479, 0.4335, 0.911], ["O", 0.4395, 0.9238, 0.9615], ["Al", 0.8361, 0.4862, 0.9442], ["O", 0.1839, 0.6364, 0.9161], ["O", 0.1937, 0.8585, 0.6426], ["O", 0.1533, 0.4667, 0.6916], ["O", 0.3719, 0.1617, 0.9624], ["Al", 0.7002, 0.0652, 0.8862], ["O", 0.8112, 0.145, 0.642], ["O", 0.2113, 0.0372, 0.6801], ["O", 0.2908, 0.9217, 0.7816], ["Al", 0.0156, 0.3478, 0.9443], ["Al", 0.8475, 0.6856, 0.7148], ["Al", 0.3879, 0.7847, 0.7146], ["O", 0.0484, 0.0169, 0.6429], ["Al", 0.7708, 0.8433, 0.8678], ["Al", 0.6963, 0.7124, 0.804], ["O", 0.4283, 0.6611, 0.6929], ["Al", 0.0474, 0.8741, 0.6621], ["O", 0.985, 0.8573, 0.7017], ["O", 0.4728, 0.1802, 0.8566], ["Lu", 0.2693, 0.8426, 0.9255], ["Al", 0.4859, 0.2216, 0.7273], ["Lu", 0.7059, 0.8979, 0.7414], ["O", 0.8621, 0.6528, 0.9583], ["Lu", 0.5629, 0.8866, 0.8162], ["Al", 0.3479, 0.3328, 0.8936], ["O", 0.5461, 0.4046, 0.7229], ["O", 0.1454, 0.8384, 0.9627], ["O", 0.4692, 0.8079, 0.9112], ["O", 0.0455, 0.1378, 0.8313], ["O", 0.2867, 0.0936, 0.735], ["O", 0.5089, 0.8575, 0.7412], ["Al", 0.4975, 0.3163, 0.9479], ["O", 0.5878, 0.0992, 0.9048], ["Al", 0.3052, 0.4696, 0.7005]]}, "structure_after_r2scan": {"lattice_angstrom": [[9.567, 5.524, 0.0], [-9.567, 5.524, 0.0], [0.0, 0.0, 46.503]], "sites_fractional": [["Ga", 0.9961, 0.4968, 0.6015], ["Ga", 0.1685, 0.8386, 0.6023], ["Ga", 0.0065, 0.0059, 0.6043], ["Ga", 0.168, 0.33, 0.603], ["Ga", 0.3283, 0.6688, 0.6018], ["Ga", 0.3399, 0.1717, 0.6021], ["Ga", 0.5032, 0.5068, 0.605], ["Ga", 0.6644, 0.8359, 0.604], ["Ga", 0.5002, 0.0064, 0.6034], ["Ga", 0.6737, 0.3461, 0.6045], ["Ga", 0.8438, 0.6766, 0.6038], ["Ga", 0.8299, 0.1652, 0.6027], ["N", 0.1629, 0.668, 0.5893], ["N", 0.3357, 0.0029, 0.5889], ["N", 0.1715, 0.1681, 0.5885], ["N", 0.3334, 0.5024, 0.5902], ["N", 0.4987, 0.8371, 0.5895], ["N", 0.5047, 0.3423, 0.59], ["N", 0.6721, 0.6729, 0.5911], ["N", 0.8344, 0.9991, 0.5904], ["N", 0.6672, 0.1741, 0.5899], ["N", 0.8371, 0.5086, 0.5883], ["N", 0.0055, 0.8414, 0.5887], ["N", 0.0003, 0.3306, 0.5894], ["Ga", 0.1658, 0.6669, 0.5473], ["Ga", 0.3338, 0.0004, 0.5473], ["Ga", 0.167, 0.1663, 0.5473], ["Ga", 0.3335, 0.4997, 0.5479], ["Ga", 0.5002, 0.8343, 0.5475], ["Ga", 0.5012, 0.3351, 0.548], ["Ga", 0.6678, 0.6674, 0.5484], ["Ga", 0.8338, 0.9994, 0.548], ["Ga", 0.6666, 0.1682, 0.5479], ["Ga", 0.8333, 0.5012, 0.5472], ["Ga", 0.0005, 0.8344, 0.5474], ["Ga", 0.0002, 0.3326, 0.5475], ["N", 0.0, 0.5, 0.5337], ["N", 0.1667, 0.8333, 0.5337], ["N", 0.0, 0.0, 0.5337], ["N", 0.1667, 0.3333, 0.5337], ["N", 0.3333, 0.6667, 0.5337], ["N", 0.3333, 0.1667, 0.5337], ["N", 0.5, 0.5, 0.5337], ["N", 0.6667, 0.8333, 0.5337], ["N", 0.5, 0.0, 0.5337], ["N", 0.6667, 0.3333, 0.5337], ["N", 0.8333, 0.6667, 0.5337], ["N", 0.8333, 0.1667, 0.5337], ["Ga", 0.0, 0.5, 0.4916], ["Ga", 0.1667, 0.8333, 0.4916], ["Ga", 0.0, 0.0, 0.4916], ["Ga", 0.1667, 0.3333, 0.4916], ["Ga", 0.3333, 0.6667, 0.4916], ["Ga", 0.3333, 0.1667, 0.4916], ["Ga", 0.5, 0.5, 0.4916], ["Ga", 0.6667, 0.8333, 0.4916], ["Ga", 0.5, 0.0, 0.4916], ["Ga", 0.6667, 0.3333, 0.4916], ["Ga", 0.8333, 0.6667, 0.4916], ["Ga", 0.8333, 0.1667, 0.4916], ["N", 0.1667, 0.6667, 0.4779], ["N", 0.3333, 1.0, 0.4779], ["N", 0.1667, 0.1667, 0.4779], ["N", 0.3333, 0.5, 0.4779], ["N", 0.5, 0.8333, 0.4779], ["N", 0.5, 0.3333, 0.4779], ["N", 0.6667, 0.6667, 0.4779], ["N", 0.8333, 1.0, 0.4779], ["N", 0.6667, 0.1667, 0.4779], ["N", 0.8333, 0.5, 0.4779], ["N", 0.0, 0.8333, 0.4779], ["N", 1.0, 0.3333, 0.4779], ["Ga", 0.1667, 0.6667, 0.4358], ["Ga", 0.3333, 1.0, 0.4358], ["Ga", 0.1667, 0.1667, 0.4358], ["Ga", 0.3333, 0.5, 0.4358], ["Ga", 0.5, 0.8333, 0.4358], ["Ga", 0.5, 0.3333, 0.4358], ["Ga", 0.6667, 0.6667, 0.4358], ["Ga", 0.8333, 1.0, 0.4358], ["Ga", 0.6667, 0.1667, 0.4358], ["Ga", 0.8333, 0.5, 0.4358], ["Ga", 0.0, 0.8333, 0.4358], ["Ga", 1.0, 0.3333, 0.4358], ["N", 0.0, 0.5, 0.422], ["N", 0.1667, 0.8333, 0.422], ["N", 0.0, 0.0, 0.422], ["N", 0.1667, 0.3333, 0.422], ["N", 0.3333, 0.6667, 0.422], ["N", 0.3333, 0.1667, 0.422], ["N", 0.5, 0.5, 0.422], ["N", 0.6667, 0.8333, 0.422], ["N", 0.5, 0.0, 0.422], ["N", 0.6667, 0.3333, 0.422], ["N", 0.8333, 0.6667, 0.422], ["N", 0.8333, 0.1667, 0.422], ["Ga", 0.0, 0.5, 0.38], ["Ga", 0.1667, 0.8333, 0.38], ["Ga", 0.0, 0.0, 0.38], ["Ga", 0.1667, 0.3333, 0.38], ["Ga", 0.3333, 0.6667, 0.38], ["Ga", 0.3333, 0.1667, 0.38], ["Ga", 0.5, 0.5, 0.38], ["Ga", 0.6667, 0.8333, 0.38], ["Ga", 0.5, 0.0, 0.38], ["Ga", 0.6667, 0.3333, 0.38], ["Ga", 0.8333, 0.6667, 0.38], ["Ga", 0.8333, 0.1667, 0.38], ["N", 0.1667, 0.6667, 0.3662], ["N", 0.3333, 1.0, 0.3662], ["N", 0.1667, 0.1667, 0.3662], ["N", 0.3333, 0.5, 0.3662], ["N", 0.5, 0.8333, 0.3662], ["N", 0.5, 0.3333, 0.3662], ["N", 0.6667, 0.6667, 0.3662], ["N", 0.8333, 1.0, 0.3662], ["N", 0.6667, 0.1667, 0.3662], ["N", 0.8333, 0.5, 0.3662], ["N", 0.0, 0.8333, 0.3662], ["N", 1.0, 0.3333, 0.3662], ["H", 0.3333, 1.0, 0.3443], ["H", 0.1667, 0.1667, 0.3443], ["H", 0.3333, 0.5, 0.3443], ["H", 0.5, 0.8333, 0.3443], ["H", 0.6667, 0.6667, 0.3443], ["H", 0.6667, 0.1667, 0.3443], ["H", 0.8333, 0.5, 0.3443], ["H", 0.0, 0.8333, 0.3443], ["H", 1.0, 0.3333, 0.3443], ["Ga", 0.9991, 0.496, 0.0028], ["Ga", 0.1661, 0.8306, 0.0009], ["Ga", 0.9959, 0.9937, 0.9996], ["Ga", 0.1617, 0.3331, 0.9998], ["Ga", 0.3387, 0.6635, 0.0013], ["Ga", 0.3321, 0.1598, 0.0002], ["Ga", 0.494, 0.4911, 0.0007], ["Ga", 0.6668, 0.835, 0.0007], ["Ga", 0.4873, 0.9897, 0.9976], ["Ga", 0.6632, 0.3308, 0.0005], ["Ga", 0.8318, 0.6593, 0.9992], ["Ga", 0.8367, 0.1685, 0.9991], ["N", 0.1695, 0.6635, 0.0134], ["N", 0.33, 0.9944, 0.015], ["N", 0.1629, 0.1634, 0.0118], ["N", 0.3307, 0.4939, 0.015], ["N", 0.5013, 0.8323, 0.0147], ["N", 0.4989, 0.3294, 0.0151], ["N", 0.6649, 0.6635, 0.0115], ["N", 0.834, 0.0004, 0.0137], ["N", 0.6625, 0.1604, 0.0108], ["N", 0.8303, 0.4966, 0.0148], ["N", 0.9948, 0.828, 0.0139], ["N", 0.9977, 0.3293, 0.0154], ["Ga", 0.1677, 0.6668, 0.0558], ["Ga", 0.3336, 0.9995, 0.0561], ["Ga", 0.1663, 0.1665, 0.0549], ["Ga", 0.3328, 0.499, 0.0562], ["Ga", 0.5002, 0.8339, 0.056], ["Ga", 0.4999, 0.3328, 0.0562], ["Ga", 0.6666, 0.6662, 0.0551], ["Ga", 0.8338, 0.0006, 0.0557], ["Ga", 0.6657, 0.1651, 0.0545], ["Ga", 0.8324, 0.4998, 0.0563], ["Ga", 0.9991, 0.8327, 0.0557], ["Ga", 0.9998, 0.3323, 0.0565], ["N", 0.0, 0.5, 0.0696], ["N", 0.1667, 0.8333, 0.0696], ["N", 0.0, 0.0, 0.0696], ["N", 0.1667, 0.3333, 0.0696], ["N", 0.3333, 0.6667, 0.0696], ["N", 0.3333, 0.1667, 0.0696], ["N", 0.5, 0.5, 0.0696], ["N", 0.6667, 0.8333, 0.0696], ["N", 0.5, 0.0, 0.0696], ["N", 0.6667, 0.3333, 0.0696], ["N", 0.8333, 0.6667, 0.0696], ["N", 0.8333, 0.1667, 0.0696], ["Ga", 0.0, 0.5, 0.1117], ["Ga", 0.1667, 0.8333, 0.1117], ["Ga", 0.0, 0.0, 0.1117], ["Ga", 0.1667, 0.3333, 0.1117], ["Ga", 0.3333, 0.6667, 0.1117], ["Ga", 0.3333, 0.1667, 0.1117], ["Ga", 0.5, 0.5, 0.1117], ["Ga", 0.6667, 0.8333, 0.1117], ["Ga", 0.5, 0.0, 0.1117], ["Ga", 0.6667, 0.3333, 0.1117], ["Ga", 0.8333, 0.6667, 0.1117], ["Ga", 0.8333, 0.1667, 0.1117], ["N", 0.1667, 0.6667, 0.1255], ["N", 0.3333, 1.0, 0.1255], ["N", 0.1667, 0.1667, 0.1255], ["N", 0.3333, 0.5, 0.1255], ["N", 0.5, 0.8333, 0.1255], ["N", 0.5, 0.3333, 0.1255], ["N", 0.6667, 0.6667, 0.1255], ["N", 0.8333, 1.0, 0.1255], ["N", 0.6667, 0.1667, 0.1255], ["N", 0.8333, 0.5, 0.1255], ["N", 0.0, 0.8333, 0.1255], ["N", 1.0, 0.3333, 0.1255], ["Ga", 0.1667, 0.6667, 0.1675], ["Ga", 0.3333, 1.0, 0.1675], ["Ga", 0.1667, 0.1667, 0.1675], ["Ga", 0.3333, 0.5, 0.1675], ["Ga", 0.5, 0.8333, 0.1675], ["Ga", 0.5, 0.3333, 0.1675], ["Ga", 0.6667, 0.6667, 0.1675], ["Ga", 0.8333, 1.0, 0.1675], ["Ga", 0.6667, 0.1667, 0.1675], ["Ga", 0.8333, 0.5, 0.1675], ["Ga", 0.0, 0.8333, 0.1675], ["Ga", 1.0, 0.3333, 0.1675], ["N", 0.0, 0.5, 0.1813], ["N", 0.1667, 0.8333, 0.1813], ["N", 0.0, 0.0, 0.1813], ["N", 0.1667, 0.3333, 0.1813], ["N", 0.3333, 0.6667, 0.1813], ["N", 0.3333, 0.1667, 0.1813], ["N", 0.5, 0.5, 0.1813], ["N", 0.6667, 0.8333, 0.1813], ["N", 0.5, 0.0, 0.1813], ["N", 0.6667, 0.3333, 0.1813], ["N", 0.8333, 0.6667, 0.1813], ["N", 0.8333, 0.1667, 0.1813], ["Ga", 0.0, 0.5, 0.2234], ["Ga", 0.1667, 0.8333, 0.2234], ["Ga", 0.0, 0.0, 0.2234], ["Ga", 0.1667, 0.3333, 0.2234], ["Ga", 0.3333, 0.6667, 0.2234], ["Ga", 0.3333, 0.1667, 0.2234], ["Ga", 0.5, 0.5, 0.2234], ["Ga", 0.6667, 0.8333, 0.2234], ["Ga", 0.5, 0.0, 0.2234], ["Ga", 0.6667, 0.3333, 0.2234], ["Ga", 0.8333, 0.6667, 0.2234], ["Ga", 0.8333, 0.1667, 0.2234], ["N", 0.1667, 0.6667, 0.2372], ["N", 0.3333, 1.0, 0.2372], ["N", 0.1667, 0.1667, 0.2372], ["N", 0.3333, 0.5, 0.2372], ["N", 0.5, 0.8333, 0.2372], ["N", 0.5, 0.3333, 0.2372], ["N", 0.6667, 0.6667, 0.2372], ["N", 0.8333, 1.0, 0.2372], ["N", 0.6667, 0.1667, 0.2372], ["N", 0.8333, 0.5, 0.2372], ["N", 0.0, 0.8333, 0.2372], ["N", 1.0, 0.3333, 0.2372], ["H", 0.3333, 1.0, 0.2591], ["H", 0.1667, 0.1667, 0.2591], ["H", 0.3333, 0.5, 0.2591], ["H", 0.5, 0.8333, 0.2591], ["H", 0.6667, 0.6667, 0.2591], ["H", 0.6667, 0.1667, 0.2591], ["H", 0.8333, 0.5, 0.2591], ["H", 0.0, 0.8333, 0.2591], ["H", 1.0, 0.3333, 0.2591], ["Al", 0.2553, 0.4704, 0.7693], ["O", 0.9672, 0.465, 0.6404], ["O", 0.0088, 0.4912, 0.8633], ["O", 0.4507, 0.4404, 0.9619], ["Al", 0.3086, 0.0698, 0.7722], ["Al", 0.4603, 0.1236, 0.8941], ["Al", 0.1528, 0.1851, 0.8017], ["O", 0.2657, 0.3746, 0.8015], ["O", 0.048, 0.8292, 0.9118], ["Al", 0.5381, 0.5313, 0.74], ["O", 0.2584, 0.1088, 0.8047], ["O", 0.4856, 0.2243, 0.7705], ["O", 0.674, 0.0059, 0.6945], ["O", 0.3578, 0.487, 0.7377], ["O", 0.8312, 0.1101, 0.7428], ["Lu", 0.0261, 0.5071, 0.7204], ["O", 0.0653, 0.1427, 0.7105], ["Al", 0.9882, 0.9376, 0.8374], ["Al", 0.2112, 0.1821, 0.6603], ["Al", 0.2264, 0.7305, 0.7714], ["O", 0.3522, 0.4643, 0.9111], ["O", 0.3483, 0.8052, 0.8358], ["O", 0.2213, 0.6873, 0.7348], ["O", 0.7754, 0.5999, 0.7945], ["O", 0.4179, 0.3932, 0.8611], ["O", 0.2951, 0.9756, 0.8941], ["O", 0.9567, 0.4569, 0.965], ["O", 0.6757, 0.8802, 0.9608], ["O", 0.7009, 0.4076, 0.6417], ["Al", 0.3293, 0.4886, 0.9468], ["O", 0.8168, 0.2024, 0.8691], ["O", 0.5349, 0.382, 0.8191], ["O", 0.9078, 0.7068, 0.6422], ["O", 0.5781, 0.0589, 0.802], ["Lu", 0.9886, 0.1594, 0.8764], ["O", 0.046, 0.6375, 0.6811], ["O", 0.5045, 0.0188, 0.6437], ["O", 0.1807, 0.1524, 0.8901], ["O", 0.942, 0.9411, 0.8747], ["O", 0.459, 0.2748, 0.9102], ["Al", 0.6293, 0.1852, 0.7756], ["O", 0.6552, 0.9057, 0.8602], ["O", 0.6934, 0.6869, 0.7284], ["O", 0.2921, 0.6259, 0.7878], ["O", 0.0597, 0.6251, 0.7904], ["Al", 0.0164, 0.1949, 0.7429], ["O", 0.4869, 0.1746, 0.6901], ["O", 0.6607, 0.3664, 0.9604], ["O", 0.7156, 0.4107, 0.8684], ["O", 0.5298, 0.6388, 0.8278], ["Al", 0.7418, 0.154, 0.7165], ["O", 0.1599, 0.3809, 0.9611], ["O", 0.1431, 0.2818, 0.6415], ["O", 0.6155, 0.1625, 0.7376], ["Al", 0.9905, 0.8167, 0.946], ["O", 0.3156, 0.6696, 0.6422], ["O", 0.2556, 0.5237, 0.8612], ["O", 0.8844, 0.1763, 0.9596], ["O", 0.8646, 0.3105, 0.7005], ["O", 0.3964, 0.6545, 0.9635], ["Al", 0.6491, 0.0028, 0.6581], ["O", 0.3559, 0.1766, 0.6416], ["Lu", 0.1739, 0.6047, 0.8299], ["Lu", 0.5483, 0.3865, 0.6743], ["O", 0.7687, 0.5462, 0.6881], ["Al", 0.8404, 0.3715, 0.8781], ["Al", 0.1266, 0.0244, 0.7139], ["Al", 0.4224, 0.4549, 0.8241], ["O", 0.8141, 0.0261, 0.9086], ["Al", 0.3729, 0.0323, 0.6676], ["O", 0.0588, 0.3289, 0.9064], ["O", 0.6161, 0.8351, 0.644], ["O", 0.9077, 0.6022, 0.7411], ["Al", 0.6161, 0.418, 0.7864], ["Lu", 0.4646, 0.6502, 0.8809], ["O", 0.3255, 0.333, 0.6835], ["Al", 0.1272, 0.9644, 0.8863], ["Lu", 0.9852, 0.3085, 0.6643], ["O", 0.0879, 0.3777, 0.7521], ["O", 0.8154, 0.8039, 0.8312], ["O", 0.952, 0.9498, 0.959], ["Lu", 0.3309, 0.9887, 0.8309], ["O", 0.0763, 0.1251, 0.7688], ["O", 0.7512, 0.37, 0.7806], ["O", 0.5422, 0.5254, 0.7772], ["Al", 0.4712, 0.6732, 0.6567], ["Al", 0.1316, 0.4952, 0.889], ["O", 0.3398, 0.8569, 0.6866], ["O", 0.6607, 0.683, 0.8889], ["Al", 0.8361, 0.0089, 0.9446], ["Al", 0.873, 0.5431, 0.6593], ["Al", 0.889, 0.5574, 0.778], ["O", 0.1262, 0.9133, 0.8483], ["O", 0.5035, 0.541, 0.6443], ["Al", 0.2112, 0.7235, 0.6637], ["O", 0.6796, 0.8276, 0.7853], ["Al", 0.5557, 0.3456, 0.8543], ["Al", 0.5072, 0.8205, 0.9462], ["O", 0.8647, 0.3953, 0.9168], ["O", 0.4346, 0.9158, 0.9612], ["Al", 0.8306, 0.4778, 0.9453], ["O", 0.1708, 0.6065, 0.9177], ["O", 0.1892, 0.8501, 0.6429], ["O", 0.1477, 0.4555, 0.6917], ["O", 0.3673, 0.1551, 0.9629], ["Al", 0.6901, 0.0448, 0.8864], ["O", 0.8041, 0.1353, 0.6419], ["O", 0.2052, 0.026, 0.6805], ["O", 0.2847, 0.9049, 0.7817], ["Al", 0.9939, 0.3519, 0.9402], ["Al", 0.8403, 0.6729, 0.7152], ["Al", 0.3816, 0.7734, 0.7149], ["O", 0.0434, 0.0079, 0.6432], ["Al", 0.7614, 0.8203, 0.8676], ["Al", 0.6861, 0.6913, 0.8039], ["O", 0.4217, 0.6508, 0.6932], ["Al", 0.0418, 0.8653, 0.6626], ["O", 0.9786, 0.8453, 0.7022], ["O", 0.4662, 0.1631, 0.8573], ["Lu", 0.2586, 0.819, 0.9256], ["Al", 0.4816, 0.208, 0.7276], ["Lu", 0.6969, 0.8818, 0.7417], ["O", 0.8552, 0.6466, 0.958], ["Lu", 0.5527, 0.8661, 0.8162], ["Al", 0.3341, 0.3143, 0.8936], ["O", 0.541, 0.3905, 0.7235], ["O", 0.1392, 0.8279, 0.9627], ["O", 0.4577, 0.7916, 0.9111], ["O", 0.0358, 0.1143, 0.8306], ["O", 0.2834, 0.0809, 0.7353], ["O", 0.5002, 0.8434, 0.7419], ["Al", 0.487, 0.3095, 0.9475], ["O", 0.5827, 0.0851, 0.9053], ["Al", 0.2997, 0.4592, 0.7009]]}, "definitions": "The barrier for holes is the channel's valence edge less the insulator's, and that for electrons is the insulator's conduction edge less the channel's. By our own rule, the glass's valence edge passes over one filled level for every 20 anions, which in oxides usually puts it 0.2 to 0.7 eV under the highest, and with nitrogen can put it further. Its conduction edge passes over up to as many empty levels that are spread over fewer than ten atoms.", "run_times": ["r²SCAN and HSE06 on the channel's crystal (4 atoms): 11 s on 16 vCPUs (Intel Xeon).", "melt, quench and vibrations of the glass with PET-MAD, 6 runs (115 atoms): 2,633 to 2,758 s each on 4 vCPUs (AMD EPYC).", "r²SCAN relaxation of the glass in the DFT code, 6 runs (115 atoms): 88 to 269 s each on 16 vCPUs (AMD EPYC).", "levels of the glass in the DFT code, once with HSE06 and twice with dielectric-dependent PBE0, 6 runs (115 atoms): 212 to 676 s each on 16 vCPUs (AMD EPYC, Intel Xeon).", "melt and quench of the insulator on the channel with PET-MAD, 10 runs (302 atoms): 816 to 1,777 s each on 16 vCPUs (AMD EPYC, Intel Xeon).", "r²SCAN relaxation of the stack in the DFT code, 10 runs (392 atoms): 327 to 624 s each on 16 vCPUs (AMD EPYC, Intel Xeon)."]}